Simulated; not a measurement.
{"formula": "GeTe", "space_group": "Fm-3m", "property": "the electronic and static permittivities, Born charges and optical vibrations at Γ", "method": {"name": "the dielectric response, starting from the crystal as relaxed in LDA", "program": "our DFT code", "as_run": ["Our DFT code calculated the response to a field and the vibrations at Γ by perturbation theory in LDA, for the relaxed crystal."], "in_general": "Perturbation theory gives the electronic permittivity and, except in most magnets, the Born charges. Where it can't take the ground state's functional, another stands in. Harmonic vibrations give the ions' part. Against measurements, r²SCAN's electronic permittivity was typically 5% off (HSE06's 2%), at worst 31% high or 66% low, and the top frequency 3%. Across 120 crystals, r²SCAN's static permittivity was typically 4% off below 20, and 21% above. Our DFT code gives the electrons' response and force constants. A repeat uses VASP. Our own scripts take slopes where runs give only forces or Berry phases, impose symmetry and sum rules, find the modes, and apply Gonze and Lee's formulas.", "caveats": ["In our tests r²SCAN's ε∞ was 7% above measurement in GaAs, but 29% in Cu₂O, whose band edge has d states.", "At room temperature the crystal is rhombohedral, so a measurement may be of that form and not of this one."]}, "notes": ["Our DFT code calculated the response to a field and the vibrations at Γ by perturbation theory in LDA, for the relaxed crystal."], "caution": "Some of these results are doubtful; see the notes after them.", "structure": {"cell": {"a": 5.863}, "sites": [["Ge", "4a", 0, 0, 0], ["Te", "4b", 0.5, 0.5, 0.5]], "relaxed_in": "LDA", "starting_structure": "a calculated one from the Materials Project"}, "values": {"electronic_permittivity": null, "static_permittivity": null, "refractive_index": null, "birefringence": null, "lowest_optical_vibration_at_Γ_in_cm⁻¹": null, "highest_vibration_at_Γ_without_the_longitudinal_shift_in_cm⁻¹": null, "highest_vibration_at_Γ_with_the_longitudinal_shift_in_cm⁻¹": null}, "notes_on_the_results": {"notes": ["This tool's values are printed only as calculated, and are too unsure to count as results. In LDA the least direct gap is only 0.16 eV, which is under the limit that we set for relying on the response to a field.", "Electronic permittivity ε∞, with the ions held: 105.05. Well below the gap and above the vibrations, the mean gives a refractive index of 10.250. In LDA, whose gaps are usually too narrow, the least direct gap is only 0.16 eV, so the index and the figures that follow from it may be too large. In our tests r²SCAN's ε∞ was 7% above measurement in GaAs, but 29% in Cu₂O, whose band edge has d states.", "Born charges in e, as means over directions: Ge +10.18, Te −10.18.", "The static permittivity is too unsure to count as a result. A vibration at Γ is imaginary, at 91i cm⁻¹, so in LDA the crystal would distort, unless zero-point motion or heat holds it. The ions' response holds only at a minimum. Moving the atoms along the vibration at 91i cm⁻¹ would lower the space group to I4mm, R3m or Imm2, or further, depending on how its components are combined. From the electrons and the real vibrations alone, the static permittivity would be 105.", "Optical vibrations at Γ, without the longitudinal shift, in cm⁻¹: 91i* (×3). Those marked * are infrared-active. With the field that a long polar wave brings, the highest frequency in any direction is 112 cm⁻¹."], "on_the_method": {"caveats": ["This tool's values are printed only as calculated, and are too unsure to count as results.", "In LDA, whose gaps are usually too narrow, the least direct gap is only 0.16 eV, so the index and the figures that follow from it may be too large.", "The static permittivity is too unsure to count as a result. A vibration at Γ is imaginary, at 91i cm⁻¹, so in LDA the crystal would distort, unless zero-point motion or heat holds it."]}}, "run_times": {"this_calculation": ["Our DFT code, LDA DFPT Γ-point phonons, permittivity and Born charges with their ground state (2 atoms, 9×9×9 k-mesh, 18×18×18 non-uniform k-mesh for the field's response in a reduced basis): 84 s on 4 vCPUs (Intel Xeon)."]}}